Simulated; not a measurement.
{"formula": "Ti2Ir3In", "space_group": "P4/mmm", "property": "electric field gradients and quadrupole couplings", "method": {"name": "r²SCAN", "program": "dft", "known_error": "These runs use's own PAW data, which differ from the ground state's."}, "notes": ["The gradients are for atoms at rest. Vzz is the tensor's principal value of largest size. A coupling is the size of eQVzz/h, for the isotope's tabulated quadrupole moment Q (Stone, IAEA, INDC(NDS)-0833, 2021). A site's number counts its element's sites in the structure's order.", "Spin–orbit coupling is left out, which can move the gradients at and beside Ir and In. In our tests it moved some heavy elements' by next to nothing, and Bi's in Bi₂Se₃ by over half."], "caution": "Some of these results are doubtful; see the notes after them.", "structure": {"cell": {"a": 2.967, "c": 10.614}, "sites": [["Ti", "2g", 0, 0, 0.1631], ["Ir", "1c", 0.5, 0.5, 0], ["Ir", "2h", 0.5, 0.5, 0.3118], ["In", "1b", 0, 0, 0.5]], "relaxed_in": "r²SCAN", "starting_structure": "a calculated one from the Alexandria database"}, "values": {"sites": {"Ti": {"Vzz_1e21_V_per_m2": 0.67, "asymmetry": 0.0, "isotope": "49Ti", "quadrupole_coupling_size_MHz": 4.01, "highest_NQR_line_MHz": 0.859}, "Ir1": {"Vzz_1e21_V_per_m2": 10.9, "asymmetry": 0.0, "Vzz_axis": "along c", "isotope": "191Ir", "quadrupole_coupling_size_MHz": 216, "highest_NQR_line_MHz": 108}, "Ir2": {"Vzz_1e21_V_per_m2": 3.98, "asymmetry": 0.0, "Vzz_axis": "along c", "isotope": "191Ir", "quadrupole_coupling_size_MHz": 78.5, "highest_NQR_line_MHz": 39.3}, "In": {"Vzz_1e21_V_per_m2": -3.78, "asymmetry": 0.0, "isotope": "115In", "quadrupole_coupling_size_MHz": 70.6, "highest_NQR_line_MHz": 11.8}}}, "ground_state": {"method": "r²SCAN", "program": "dft", "energy_above_hull_meV_per_atom": 46, "magnetic_order": "none"}, "notes_on_the_results": {"notes": ["By Löwdin's projections in the DFT code, Ir1's d orbitals hold 8.02 electrons, and dxy + dx²−y² − (dxz + dyz)/2 − dz² is −0.13, with z along the axis of Vzz; Ir2's d orbitals hold 8.09 electrons, and dxy + dx²−y² − (dxz + dyz)/2 − dz² is −0.15, with z along the axis of Vzz. These counts move charge from anions to cations, so they compare only between sites with like neighbours, and to about 0.03 electron. A positive imbalance makes Vzz more positive, but uneven p orbitals, which aren't counted, often outweigh it.", "The gradient at Ir1 and Ir2 is less sure than the known error says.", "At Ti and In, a coarser mesh of k-points may change the gradient by up to a quarter, or by 0.04 × 10²¹ V/m² where it is small."]}, "run_times": {"this_property": ["r²SCAN single point with electric field gradients (6 atoms, 4,232 k-points): 2.2 min on 4 vCPUs (Intel Xeon).", "r²SCAN single point with electric field gradients on a coarser k-mesh as a check (6 atoms, 1,936 k-points): 49 s on 4 vCPUs (Intel Xeon).", "r²SCAN single point (6 atoms, 972 k-points): 19 s on 4 vCPUs (AMD EPYC).", "Together these used 13 vCPU-minutes."]}}